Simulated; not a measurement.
{"material": "amorphous In₈₀Hf₂₀ oxide", "nominal_atomic_percent": {"Hf": 7.69, "In": 30.77, "O": 61.54}, "how_its_cells_were_made": "The learned potential PET-MAD-S 1.6 cooled 6 melts of about 98 atoms (starting temperature 3300 to 4400 K) at 74 to 290 K/ps, with its pressure corrected to DFT's, to 45% of their starting temperature, and then to 300 K in a few ps. VASP, in r²SCAN+rVV10 without spin, then relaxed each glass's atoms and volume at 0 K. Springs kept the hot anions from pairing. So fast a quench leaves more disorder than a real glass has, and the composition may really crystallise or unmix.", "cell": "Number 3 of 6. One cell's values scatter about the glass's.", "atoms_in_the_cell": {"Hf": 8, "In": 30, "O": 61}, "structure": {"method": "A learned potential's quench, last relaxed in r²SCAN+rVV10 by our DFT code.", "cubic_cell_side_angstrom": 10.997, "positions_angstrom": {"Hf": [[1.29, 2.95, 2.28], [7.87, 6.43, 9.48], [2.24, 10.81, 1.9], [1.98, 10.11, 9.72], [4.04, 6.08, 5.45], [5.73, 3.14, 5.23], [9.82, 5.36, 1.06], [5.04, 9.65, 10.67]], "In": [[7.62, 3.11, 10.67], [7.81, 8.79, 0.98], [8.59, 3.37, 3.37], [0.69, 0.34, 7.19], [5.02, 6.56, 0.34], [6.8, 8.5, 6.39], [0.08, 2.09, 10.15], [4.67, 4.1, 2.29], [5.0, 4.93, 8.53], [2.14, 6.76, 8.21], [0.23, 2.47, 4.95], [5.96, 0.91, 2.21], [7.44, 5.58, 6.29], [10.34, 8.56, 2.83], [10.78, 8.08, 10.54], [2.4, 7.48, 2.02], [4.12, 1.94, 10.56], [9.74, 0.63, 1.73], [6.03, 1.19, 7.85], [8.89, 2.72, 7.24], [3.86, 9.74, 7.27], [3.51, 0.98, 4.6], [1.91, 8.6, 5.02], [10.08, 8.08, 6.66], [7.38, 6.44, 3.45], [8.63, 0.17, 4.89], [10.46, 5.1, 8.43], [10.69, 5.61, 4.8], [2.88, 2.75, 7.63], [2.23, 4.71, 10.77]], "O": [[3.1, 3.02, 1.29], [9.41, 5.53, 3.07], [5.6, 4.67, 6.59], [1.62, 9.23, 3.0], [8.84, 7.03, 0.28], [4.08, 8.36, 1.0], [5.93, 5.8, 2.07], [3.35, 0.03, 0.13], [4.7, 2.87, 8.76], [5.14, 2.29, 3.53], [2.17, 2.86, 9.7], [9.73, 9.56, 0.85], [0.4, 4.03, 0.79], [9.15, 4.82, 10.18], [5.83, 10.23, 6.96], [5.78, 2.55, 0.79], [10.05, 10.53, 3.49], [0.6, 9.46, 6.43], [8.15, 8.27, 2.94], [5.89, 7.03, 5.12], [6.48, 10.35, 1.01], [3.24, 5.64, 1.36], [8.53, 9.56, 6.17], [10.01, 1.16, 6.15], [6.46, 8.02, 10.46], [1.84, 1.32, 3.43], [1.43, 9.4, 0.5], [7.25, 1.92, 6.0], [6.35, 5.13, 10.13], [10.74, 3.03, 8.27], [6.68, 6.98, 7.85], [2.72, 0.36, 8.14], [1.77, 1.87, 6.13], [4.08, 0.02, 2.71], [10.36, 2.35, 2.98], [0.85, 5.93, 9.76], [3.75, 9.03, 9.23], [4.25, 4.45, 4.35], [0.3, 0.2, 9.24], [9.23, 1.73, 0.08], [0.33, 6.21, 6.86], [4.49, 1.9, 6.28], [9.64, 3.81, 5.42], [8.28, 4.04, 1.43], [8.42, 4.84, 7.88], [0.28, 7.02, 1.45], [7.57, 2.23, 8.77], [3.1, 4.97, 7.16], [0.08, 7.62, 4.54], [8.72, 6.86, 5.44], [7.85, 1.24, 3.17], [3.67, 6.0, 9.69], [0.86, 1.18, 1.06], [3.25, 10.14, 5.38], [7.11, 4.44, 4.38], [1.13, 8.48, 8.95], [2.94, 6.97, 4.06], [1.09, 4.18, 3.88], [9.47, 7.49, 8.7], [3.27, 7.69, 6.69], [5.39, 0.35, 9.63]]}}, "density": {"method": "The volume that VASP's r²SCAN+rVV10 gave after the learned potential's quench.", "known_error": "It was 4% from the measured density (root mean square) in 45 oxide glasses and dense films.", "g_per_cm3": 7.3}, "thermal_conductivity": {"method": "Calculated by the harmonic theory of Allen and Feldman, in r²SCAN+rVV10 without spin, by our plane-wave PAW DFT code. That relaxed the cell's atoms again at its volume, to 0.003 eV/Å, and found its force constants by perturbation theory, at 500 eV and Γ. They were interpolated to 4×4×4 wavevectors, with the long-ranged forces of the Born charges. A mode's diffusivity sums its couplings to the others by the heat flux, and we gave that sum's delta function a Gaussian's standard deviation of 1 meV, which is four spacings of the lower half of the modes. The modes have Bose–Einstein statistics, and the structure is frozen at every temperature. Anharmonicity, the long free paths of sound waves, any electrons' heat and a film's interfaces are left out.", "known_error": "It usually reads low, and it failed its check on films. For about 55 bulk oxide glasses at room temperature, it gave a median 0.8 of the measured value, and 0.65 to 1.1 for eight in ten. About a quarter of those were measured as diffusivities, which we multiplied by our own heat capacities. For 19 oxide and nitride films the median was 0.8 too, but that range was 0.5 to 1.6, and it predicted the changes between one laboratory's films no better than assuming none. In–Zn and In–Ga–Zn oxides read 0.45 to 0.75, and no oxide of Hf or Zr could be checked. Other temperatures are nearly unchecked, and the cold values can be much lower still, as Si₃N₄'s was at 100 K.", "at_300_k_w_per_m_k": 0.786, "along_x_y_and_z_at_300_k_w_per_m_k": [0.753, 0.768, 0.836], "by_temperature_w_per_m_k": {"100 K": 0.426, "150 K": 0.569, "200 K": 0.669, "250 K": 0.738, "300 K": 0.786, "400 K": 0.843, "500 K": 0.873, "600 K": 0.891}}, "dielectric_response": {"method": "Perturbation theory in r²SCAN+rVV10 by our DFT code, on a shifted 2×2×2 mesh, with the ions' part from the harmonic modes at Γ. One soft mode can dominate that part in a cell.", "known_error": "These weren't themselves checked against measurements. In 356 oxide cells both constants were a median 2% above those of a method in VASP, whose static constant erred by about 25% against measured oxides. That one was 1.6 to 1.8 times too high for five of nine films with much La or Zr, and only 0.4 to 0.6 of the four highest measured constants, those of Nb₂O₅, SrTa₂O₆, LaLuO₃ and a bismuth borate.", "electronic_dielectric_constant": 4.31, "static_dielectric_constant": 16.2, "mean_born_charges_e": {"Hf": 4.86, "In": 3.29, "O": -2.26}}, "notes_on_the_results": {"remarks": ["2 of the 6 melts showed Bragg peaks at first, and ended amorphous only when cooled again, faster."]}, "run_times": ["r²SCAN+rVV10 relaxation, perturbation theory with a field and Allen–Feldman sums in our DFT code (99 atoms): 834 s on 16 vCPUs (AMD EPYC)."]}